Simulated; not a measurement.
{"formula": "PbCuAsS3", "space_group": "Pmn2_1", "property": "permittivity and refractive index", "units": {}, "notes": ["The starting structure is a measured one from the Crystallography Open Database, with 24 atoms in the primitive cell.", "A method without structure_from relaxed the crystal itself. Its time sums all of its runs on this crystal, with any search of magnetic orders. A method with structure_from starts from that ground state, whose runs its time leaves out, and so does one with relaxed_again_from, which then relaxes the crystal by its own method. Runs on elements and free atoms, which many crystals share, are mostly left out too. Machines differ, so like runs' times can differ severalfold. K-points are counted before symmetry."], "notes_on_several_methods": [{"methods": ["B3LYP", "HSE06", "HSE06+D3", "HSEsol", "PBE0", "r²SCAN0", "r²SCANh"], "note": "The force constants come from a coarser k-mesh than usual, and are corrected by the change that r²SCAN shows between the two."}], "caution": "Some of these results are doubtful; see the notes after them.", "calculated": {"the local density approximation": [{"method": "LDA", "program": "dft", "structure_from": "LDA", "calculation": "the dielectric response", "qualified_as": {"refractive index": "of the electrons alone, at long wavelengths", "birefringence": "of the electrons alone, at long wavelengths; in size"}, "caution": "Some of these results are doubtful; see the notes after them.", "values": {"static permittivity": 23.4, "electronic permittivity": 11.3, "refractive index": 3.36, "birefringence": 0.156}, "details": {"static permittivity": "a mean over directions, with 24.6 along a, 24.8 along b and 20.8 along c of the calculated Pmn2_1 cell", "electronic permittivity": "a mean over directions, with 11.1 along a, 11.9 along b and 10.9 along c of the calculated Pmn2_1 cell", "refractive index": "a mean over directions, with 3.33 along a, 3.46 along b and 3.3 along c of the calculated Pmn2_1 cell"}, "vCPU_hours": 13, "longest_run": "LDA DFPT Γ-point phonons, permittivity and Born charges with their ground state (24 atoms, 96 k-points, 8×8×8 k-mesh for the field's response in a reduced basis): 48 min on 16 vCPUs (AMD EPYC)", "notes_on_the_results": {"notes": ["In LDA, whose gaps are usually too narrow, the least direct gap is only 0.68 eV, and spin–orbit coupling is left out, so the index and the figures that follow from it may be far off."]}}], "GGAs": [{"method": "BLYP", "program": "dft", "structure_from": "BLYP", "calculation": "the dielectric response", "qualified_as": {"refractive index": "of the electrons alone, at long wavelengths", "birefringence": "of the electrons alone, at long wavelengths; in size"}, "caution": "Some of these results are doubtful; see the notes after them.", "values": {"static permittivity": 15.3, "electronic permittivity": 8.02, "refractive index": 2.83, "birefringence": 0.152}, "details": {"static permittivity": "a mean over directions, with 17.8 along a, 14.8 along b and 13.3 along c of the calculated Pmn2_1 cell", "electronic permittivity": "a mean over directions, with 8.47 along a, 7.97 along b and 7.61 along c of the calculated Pmn2_1 cell", "refractive index": "a mean over directions, with 2.91 along a, 2.82 along b and 2.76 along c of the calculated Pmn2_1 cell"}, "vCPU_hours": 27, "longest_run": "BLYP DFPT Γ-point phonons, permittivity and Born charges with their ground state (24 atoms, 72 k-points, 288-point k-mesh for the field's response in a reduced basis): 1.7 h on 16 vCPUs (Intel Xeon)", "notes_on_the_results": {"notes": ["In BLYP, whose gaps are usually too narrow, the least direct gap is only 0.79 eV, and spin–orbit coupling is left out, so the index and the figures that follow from it may be far off."]}}, {"method": "PBE", "program": "dft", "structure_from": "PBE", "calculation": "the dielectric response", "qualified_as": {"refractive index": "of the electrons alone, at long wavelengths", "birefringence": "of the electrons alone, at long wavelengths; in size"}, "caution": "Some of these results are doubtful; see the notes after them.", "values": {"static permittivity": 20.3, "electronic permittivity": 9.22, "refractive index": 3.04, "birefringence": 0.117}, "details": {"static permittivity": "a mean over directions, with 21.6 along a, 21.6 along b and 17.8 along c of the calculated Pmn2_1 cell", "electronic permittivity": "a mean over directions, with 9.32 along a, 9.51 along b and 8.81 along c of the calculated Pmn2_1 cell", "refractive index": "a mean over directions, with 3.05 along a, 3.08 along b and 2.97 along c of the calculated Pmn2_1 cell"}, "vCPU_hours": 4.9, "longest_run": "PBE DFPT Γ-point phonons, permittivity and Born charges with their ground state (24 atoms, 54 k-points, 360-point k-mesh for the field's response in a reduced basis): 18 min on 16 vCPUs (AMD EPYC)", "notes_on_the_results": {"notes": ["The k-mesh may be coarse for the vibrations. It wasn't refined further, since a small error in their forces would change the static permittivity by under 4%.", "In PBE, whose gaps are usually too narrow, the least direct gap is only 0.82 eV, and spin–orbit coupling is left out, so the index and the figures that follow from it may be far off."]}}, {"method": "PBEsol", "program": "dft", "structure_from": "PBEsol", "calculation": "the dielectric response", "qualified_as": {"refractive index": "of the electrons alone, at long wavelengths", "birefringence": "of the electrons alone, at long wavelengths; in size"}, "caution": "Some of these results are doubtful; see the notes after them.", "values": {"static permittivity": 23.1, "electronic permittivity": 10.7, "refractive index": 3.26, "birefringence": 0.146}, "details": {"static permittivity": "a mean over directions, with 24.4 along a, 24.5 along b and 20.3 along c of the calculated Pmn2_1 cell", "electronic permittivity": "a mean over directions, with 10.5 along a, 11.2 along b and 10.3 along c of the calculated Pmn2_1 cell", "refractive index": "a mean over directions, with 3.24 along a, 3.35 along b and 3.2 along c of the calculated Pmn2_1 cell"}, "vCPU_hours": 12, "longest_run": "PBEsol DFPT Γ-point phonons, permittivity and Born charges with their ground state (24 atoms, 96 k-points, 384-point k-mesh for the field's response in a reduced basis): 46 min on 16 vCPUs (AMD EPYC)", "notes_on_the_results": {"notes": ["In PBEsol, whose gaps are usually too narrow, the least direct gap is only 0.73 eV, and spin–orbit coupling is left out, so the index and the figures that follow from it may be far off."]}}, {"method": "revPBE", "program": "dft", "structure_from": "revPBE", "calculation": "the dielectric response", "qualified_as": {"refractive index": "of the electrons alone, at long wavelengths", "birefringence": "of the electrons alone, at long wavelengths; in size"}, "caution": "Some of these results are doubtful; see the notes after them.", "values": {"static permittivity": 18.0, "electronic permittivity": 8.42, "refractive index": 2.9, "birefringence": 0.112}, "details": {"static permittivity": "a mean over directions, with 19.4 along a, 18.5 along b and 16.2 along c of the calculated Pmn2_1 cell", "electronic permittivity": "a mean over directions, with 8.69 along a, 8.53 along b and 8.04 along c of the calculated Pmn2_1 cell", "refractive index": "a mean over directions, with 2.95 along a, 2.92 along b and 2.83 along c of the calculated Pmn2_1 cell"}, "vCPU_hours": 26, "longest_run": "revPBE DFPT Γ-point phonons, permittivity and Born charges with their ground state (24 atoms, 54 k-points, 360-point k-mesh for the field's response in a reduced basis): 49 min on 32 vCPUs (Intel Xeon)", "notes_on_the_results": {"notes": ["In revPBE, whose gaps are usually too narrow, the least direct gap is only 0.88 eV, and spin–orbit coupling is left out, so the index and the figures that follow from it may be far off."]}}, {"method": "RPBE", "program": "dft", "structure_from": "RPBE", "calculation": "the dielectric response", "qualified_as": {"refractive index": "of the electrons alone, at long wavelengths", "birefringence": "of the electrons alone, at long wavelengths; in size"}, "caution": "Some of these results are doubtful; see the notes after them.", "values": {"static permittivity": 17.2, "electronic permittivity": 8.16, "refractive index": 2.86, "birefringence": 0.118}, "details": {"static permittivity": "a mean over directions, with 18.8 along a, 17.3 along b and 15.6 along c of the calculated Pmn2_1 cell", "electronic permittivity": "a mean over directions, with 8.48 along a, 8.19 along b and 7.8 along c of the calculated Pmn2_1 cell", "refractive index": "a mean over directions, with 2.91 along a, 2.86 along b and 2.79 along c of the calculated Pmn2_1 cell"}, "vCPU_hours": 15, "longest_run": "RPBE DFPT Γ-point phonons, permittivity and Born charges with their ground state (24 atoms, 54 k-points, 360-point k-mesh for the field's response in a reduced basis): 28 min on 32 vCPUs (Intel Xeon)", "notes_on_the_results": {"notes": ["In RPBE, whose gaps are usually too narrow, the least direct gap is only 0.90 eV, and spin–orbit coupling is left out, so the index and the figures that follow from it may be far off."]}}], "GGAs with dispersion forces": [{"method": "PBE+D3", "program": "dft", "structure_from": "PBE+D3", "calculation": "the dielectric response", "qualified_as": {"refractive index": "of the electrons alone, at long wavelengths", "birefringence": "of the electrons alone, at long wavelengths; in size"}, "caution": "Some of these results are doubtful; see the notes after them.", "values": {"static permittivity": 22.5, "electronic permittivity": 10.3, "refractive index": 3.22, "birefringence": 0.121}, "details": {"static permittivity": "a mean over directions, with 23.8 along a, 23.7 along b and 19.9 along c of the calculated Pmn2_1 cell", "electronic permittivity": "a mean over directions, with 10.1 along a, 10.8 along b and 10.1 along c of the calculated Pmn2_1 cell", "refractive index": "a mean over directions, with 3.18 along a, 3.29 along b and 3.17 along c of the calculated Pmn2_1 cell"}, "vCPU_hours": 17, "longest_run": "PBE+D3 DFPT Γ-point phonons, permittivity and Born charges with their ground state (24 atoms, 96 k-points, 384-point k-mesh for the field's response in a reduced basis): 65 min on 16 vCPUs (AMD EPYC)", "notes_on_the_results": {"notes": ["In PBE+D3, whose gaps are usually too narrow, the least direct gap is only 0.78 eV, and spin–orbit coupling is left out, so the index and the figures that follow from it may be far off."]}}, {"method": "revPBE+D3", "program": "dft", "structure_from": "revPBE+D3", "calculation": "the dielectric response", "qualified_as": {"refractive index": "of the electrons alone, at long wavelengths", "birefringence": "of the electrons alone, at long wavelengths; in size"}, "caution": "Some of these results are doubtful; see the notes after them.", "values": {"static permittivity": 22.1, "electronic permittivity": 10.6, "refractive index": 3.26, "birefringence": 0.127}, "details": {"static permittivity": "a mean over directions, with 23 along a, 23.3 along b and 20.1 along c of the calculated Pmn2_1 cell", "electronic permittivity": "a mean over directions, with 10.3 along a, 11.1 along b and 10.4 along c of the calculated Pmn2_1 cell", "refractive index": "a mean over directions, with 3.21 along a, 3.33 along b and 3.23 along c of the calculated Pmn2_1 cell"}, "vCPU_hours": 21, "longest_run": "revPBE+D3 DFPT Γ-point phonons, permittivity and Born charges with their ground state (24 atoms, 96 k-points, 384-point k-mesh for the field's response in a reduced basis): 39 min on 32 vCPUs (Intel Xeon)", "notes_on_the_results": {"notes": ["In revPBE+D3, whose gaps are usually too narrow, the least direct gap is only 0.78 eV, and spin–orbit coupling is left out, so the index and the figures that follow from it may be far off."]}}], "meta-GGAs": [{"method": "r²SCAN", "program": "dft", "structure_from": "r²SCAN", "calculation": "the dielectric response", "qualified_as": {"refractive index": "of the electrons alone, at long wavelengths", "birefringence": "of the electrons alone, at long wavelengths; in size"}, "caution": "Some of these results are doubtful; see the notes after them.", "values": {"static permittivity": 18.3, "electronic permittivity": 8.4, "refractive index": 2.9, "birefringence": 0.0901}, "details": {"static permittivity": "a mean over directions, with 19.8 along a, 19.4 along b and 15.9 along c of the calculated Pmn2_1 cell", "electronic permittivity": "a mean over directions, with 8.54 along a, 8.59 along b and 8.07 along c of the calculated Pmn2_1 cell", "refractive index": "a mean over directions, with 2.92 along a, 2.93 along b and 2.84 along c of the calculated Pmn2_1 cell"}, "vCPU_hours": 24, "longest_run": "r²SCAN DFPT Γ-point phonons, permittivity and Born charges with their ground state (24 atoms, 54 k-points, 360-point k-mesh for the field's response in a reduced basis): 45 min on 32 vCPUs (Intel Xeon)", "notes_on_the_results": {"notes": ["In r²SCAN, whose gaps are usually too narrow, the least direct gap is only 1.06 eV, and spin–orbit coupling is left out, so the index and the figures that follow from it may be far off."]}}, {"method": "r²SCAN", "program": "dft", "structure_from": "r²SCAN+rVV10", "calculation": "the dielectric response", "qualified_as": {"refractive index": "of the electrons alone, at long wavelengths", "birefringence": "of the electrons alone, at long wavelengths; in size"}, "caution": "Some of these results are doubtful; see the notes after them.", "values": {"electronic permittivity": 8.8, "refractive index": 2.97, "birefringence": 0.097}, "details": {"electronic permittivity": "a mean over directions, with 8.83 along a, 9.08 along b and 8.5 along c of the calculated Pmn2_1 cell", "refractive index": "a mean over directions, with 2.97 along a, 3.01 along b and 2.92 along c of the calculated Pmn2_1 cell"}, "vCPU_hours": 15, "longest_run": "r²SCAN+rVV10 finite-difference Γ-point phonons with their ground state (24 atoms, 54 k-points): 23 min on 16 vCPUs (AMD EPYC)", "time_is_shared_with": ["r²SCAN+rVV10"], "notes_on_the_results": {"notes": ["In r²SCAN, whose gaps are usually too narrow, the least direct gap is only 1.03 eV, and spin–orbit coupling is left out, so the index and the figures that follow from it may be far off."]}}, {"method": "r²SCAN", "program": "dft", "structure_from": "r²SCAN+D4", "calculation": "the dielectric response", "qualified_as": {"refractive index": "of the electrons alone, at long wavelengths", "birefringence": "of the electrons alone, at long wavelengths; in size"}, "caution": "Some of these results are doubtful; see the notes after them.", "values": {"electronic permittivity": 8.59, "refractive index": 2.93, "birefringence": 0.0893}, "details": {"electronic permittivity": "a mean over directions, with 8.69 along a, 8.8 along b and 8.28 along c of the calculated Pmn2_1 cell", "refractive index": "a mean over directions, with 2.95 along a, 2.97 along b and 2.88 along c of the calculated Pmn2_1 cell"}, "vCPU_hours": 14, "longest_run": "r²SCAN+D4 finite-difference Γ-point phonons with their ground state (24 atoms, 54 k-points): 18 min on 16 vCPUs (AMD EPYC)", "time_is_shared_with": ["r²SCAN+D4"], "notes_on_the_results": {"notes": ["In r²SCAN, whose gaps are usually too narrow, the least direct gap is only 1.07 eV, and spin–orbit coupling is left out, so the index and the figures that follow from it may be far off."]}}, {"method": "r²SCAN+D3", "program": "dft", "structure_from": "r²SCAN+D3", "calculation": "the dielectric response", "qualified_as": {"refractive index": "of the electrons alone, at long wavelengths", "birefringence": "of the electrons alone, at long wavelengths; in size"}, "caution": "Some of these results are doubtful; see the notes after them.", "values": {"static permittivity": 19.5, "electronic permittivity": 8.78, "refractive index": 2.96, "birefringence": 0.0969}, "details": {"static permittivity": "a mean over directions, with 21 along a, 20.5 along b and 17 along c of the calculated Pmn2_1 cell", "electronic permittivity": "a mean over directions, with 8.81 along a, 9.05 along b and 8.48 along c of the calculated Pmn2_1 cell", "refractive index": "a mean over directions, with 2.97 along a, 3.01 along b and 2.91 along c of the calculated Pmn2_1 cell"}, "vCPU_hours": 27, "longest_run": "r²SCAN+D3 DFPT Γ-point phonons, permittivity and Born charges with their ground state (24 atoms, 54 k-points): 1.7 h on 16 vCPUs (AMD EPYC)", "notes_on_the_results": {"notes": ["The k-mesh may be coarse for the vibrations. It wasn't refined further, since a small error in their forces would change the static permittivity by under 4%.", "In r²SCAN+D3, whose gaps are usually too narrow, the least direct gap is only 1.06 eV, and spin–orbit coupling is left out, so the index and the figures that follow from it may be far off."]}}, {"method": "r²SCAN+D4", "program": "dft", "structure_from": "r²SCAN+D4", "calculation": "the dielectric response", "caution": "Some of these results are doubtful; see the notes after them.", "values": {"static permittivity": 18.8}, "details": {"static permittivity": "a mean over directions, with 20.2 along a, 19.9 along b and 16.2 along c of the calculated Pmn2_1 cell"}, "vCPU_hours": 14, "longest_run": "r²SCAN+D4 finite-difference Γ-point phonons with their ground state (24 atoms, 54 k-points): 18 min on 16 vCPUs (AMD EPYC)", "time_is_shared_with": ["r²SCAN"], "notes_on_the_results": {"notes": ["In r²SCAN, whose gaps are usually too narrow, the least direct gap is only 1.07 eV, and spin–orbit coupling is left out, so the index and the figures that follow from it may be far off."]}}, {"method": "r²SCAN+rVV10", "program": "dft", "structure_from": "r²SCAN+rVV10", "calculation": "the dielectric response", "caution": "Some of these results are doubtful; see the notes after them.", "values": {"static permittivity": 19.6}, "details": {"static permittivity": "a mean over directions, with 21.1 along a, 20.7 along b and 17.1 along c of the calculated Pmn2_1 cell"}, "vCPU_hours": 15, "longest_run": "r²SCAN+rVV10 finite-difference Γ-point phonons with their ground state (24 atoms, 54 k-points): 23 min on 16 vCPUs (AMD EPYC)", "time_is_shared_with": ["r²SCAN"], "notes_on_the_results": {"notes": ["In r²SCAN, whose gaps are usually too narrow, the least direct gap is only 1.03 eV, and spin–orbit coupling is left out, so the index and the figures that follow from it may be far off."]}}], "hybrid functionals": [{"method": "B3LYP", "program": "dft", "structure_from": "B3LYP", "calculation": "the dielectric response", "qualified_as": {"refractive index": "of the electrons alone, at long wavelengths", "birefringence": "of the electrons alone, at long wavelengths; in size"}, "caution": "Some of these results are doubtful; see the notes after them.", "values": {"static permittivity": 13.5, "electronic permittivity": 6.54, "refractive index": 2.56, "birefringence": 0.181}, "details": {"static permittivity": "a mean over directions, with 16.3 along a, 12.8 along b and 11.4 along c of the calculated Pmn2_1 cell", "electronic permittivity": "a mean over directions, with 7.07 along a, 6.42 along b and 6.14 along c of the calculated Pmn2_1 cell", "refractive index": "a mean over directions, with 2.66 along a, 2.53 along b and 2.48 along c of the calculated Pmn2_1 cell"}, "vCPU_hours": 106, "longest_run": "B3LYP DFPT permittivity and Born charges with their ground state (24 atoms, 3×3×3 k-mesh): 94 min on 32 vCPUs (AMD EPYC)"}, {"method": "HSE06", "program": "dft", "structure_from": "HSE06", "calculation": "the dielectric response", "qualified_as": {"refractive index": "of the electrons alone, at long wavelengths", "birefringence": "of the electrons alone, at long wavelengths; in size"}, "caution": "Some of these results are doubtful; see the notes after them.", "values": {"static permittivity": 16.9, "electronic permittivity": 7.3, "refractive index": 2.7, "birefringence": 0.128}, "details": {"static permittivity": "a mean over directions, with 19.7 along a, 16.9 along b and 14.2 along c of the calculated Pmn2_1 cell", "electronic permittivity": "a mean over directions, with 7.61 along a, 7.36 along b and 6.92 along c of the calculated Pmn2_1 cell", "refractive index": "a mean over directions, with 2.76 along a, 2.71 along b and 2.63 along c of the calculated Pmn2_1 cell"}, "vCPU_hours": 70, "longest_run": "r²SCAN DFPT Γ-point phonons with their ground state (24 atoms, 54 k-points): 46 min on 16 vCPUs (AMD EPYC)"}, {"method": "HSE06+D3", "program": "dft", "structure_from": "HSE06+D3", "calculation": "the dielectric response", "qualified_as": {"refractive index": "of the electrons alone, at long wavelengths", "birefringence": "of the electrons alone, at long wavelengths; in size"}, "caution": "Some of these results are doubtful; see the notes after them.", "values": {"static permittivity": 19.6, "electronic permittivity": 8.28, "refractive index": 2.88, "birefringence": 0.0911}, "details": {"static permittivity": "a mean over directions, with 22.4 along a, 19.6 along b and 16.8 along c of the calculated Pmn2_1 cell", "electronic permittivity": "a mean over directions, with 8.34 along a, 8.52 along b and 7.99 along c of the calculated Pmn2_1 cell", "refractive index": "a mean over directions, with 2.89 along a, 2.92 along b and 2.83 along c of the calculated Pmn2_1 cell"}, "vCPU_hours": 67, "longest_run": "HSE06+D3 DFPT Γ-point phonons with their ground state (24 atoms, 8 k-points): 62 min on 32 vCPUs (AMD EPYC)"}, {"method": "HSEsol", "program": "dft", "structure_from": "HSEsol", "calculation": "the dielectric response", "qualified_as": {"refractive index": "of the electrons alone, at long wavelengths", "birefringence": "of the electrons alone, at long wavelengths; in size"}, "caution": "Some of these results are doubtful; see the notes after them.", "values": {"static permittivity": 18.4, "electronic permittivity": 7.98, "refractive index": 2.83, "birefringence": 0.101}, "details": {"static permittivity": "a mean over directions, with 21.1 along a, 18.8 along b and 15.5 along c of the calculated Pmn2_1 cell", "electronic permittivity": "a mean over directions, with 8.18 along a, 8.16 along b and 7.61 along c of the calculated Pmn2_1 cell", "refractive index": "a mean over directions, with 2.86 along a, 2.86 along b and 2.76 along c of the calculated Pmn2_1 cell"}, "vCPU_hours": 91, "longest_run": "HSEsol DFPT Γ-point phonons with their ground state (24 atoms, 8 k-points): 96 min on 32 vCPUs (Intel Xeon)"}, {"method": "PBE0", "program": "dft", "structure_from": "PBE0", "calculation": "the dielectric response", "qualified_as": {"refractive index": "of the electrons alone, at long wavelengths", "birefringence": "of the electrons alone, at long wavelengths; in size"}, "caution": "Some of these results are doubtful; see the notes after them.", "values": {"static permittivity": 16.6, "electronic permittivity": 7.14, "refractive index": 2.67, "birefringence": 0.135}, "details": {"static permittivity": "a mean over directions, with 19.3 along a, 16.5 along b and 13.8 along c of the calculated Pmn2_1 cell", "electronic permittivity": "a mean over directions, with 7.48 along a, 7.19 along b and 6.76 along c of the calculated Pmn2_1 cell", "refractive index": "a mean over directions, with 2.73 along a, 2.68 along b and 2.6 along c of the calculated Pmn2_1 cell"}, "vCPU_hours": 70, "longest_run": "PBE0 DFPT Γ-point phonons with their ground state (24 atoms, 8 k-points): 64 min on 32 vCPUs (AMD EPYC)"}, {"method": "r²SCAN with independent particles and HSE06's gap", "program": "dft", "structure_from": "r²SCAN", "calculation": "an absorption spectrum", "qualified_as": {"electronic permittivity": "a mean over directions", "refractive index": "at long wavelengths; a mean over directions", "birefringence": "at long wavelengths; in size"}, "values": {"electronic permittivity": 7.91, "refractive index": 2.81, "birefringence": 0.0399}, "vCPU_hours": 4.8, "longest_run": "r²SCAN single point with independent-particle optics (24 atoms, 36 k-points, 103 empty bands): 16 min on 4 vCPUs (AMD EPYC)"}, {"method": "r²SCAN0", "program": "dft", "structure_from": "r²SCAN0", "calculation": "the dielectric response", "qualified_as": {"refractive index": "of the electrons alone, at long wavelengths", "birefringence": "of the electrons alone, at long wavelengths; in size"}, "caution": "Some of these results are doubtful; see the notes after them.", "values": {"static permittivity": 15.6, "electronic permittivity": 6.88, "refractive index": 2.62, "birefringence": 0.137}, "details": {"static permittivity": "a mean over directions, with 18.3 along a, 15.6 along b and 13 along c of the calculated Pmn2_1 cell", "electronic permittivity": "a mean over directions, with 7.23 along a, 6.89 along b and 6.51 along c of the calculated Pmn2_1 cell", "refractive index": "a mean over directions, with 2.69 along a, 2.63 along b and 2.55 along c of the calculated Pmn2_1 cell"}, "vCPU_hours": 76, "longest_run": "r²SCAN0 DFPT Γ-point phonons with their ground state (24 atoms, 8 k-points): 60 min on 32 vCPUs (AMD EPYC)"}, {"method": "r²SCANh", "program": "dft", "structure_from": "r²SCANh", "calculation": "the dielectric response", "qualified_as": {"refractive index": "of the electrons alone, at long wavelengths", "birefringence": "of the electrons alone, at long wavelengths; in size"}, "caution": "Some of these results are doubtful; see the notes after them.", "values": {"static permittivity": 17.2, "electronic permittivity": 7.65, "refractive index": 2.77, "birefringence": 0.104}, "details": {"static permittivity": "a mean over directions, with 19.1 along a, 17.7 along b and 14.6 along c of the calculated Pmn2_1 cell", "electronic permittivity": "a mean over directions, with 7.88 along a, 7.75 along b and 7.31 along c of the calculated Pmn2_1 cell", "refractive index": "a mean over directions, with 2.81 along a, 2.78 along b and 2.7 along c of the calculated Pmn2_1 cell"}, "vCPU_hours": 80, "longest_run": "r²SCAN DFPT Γ-point phonons with their ground state (24 atoms, 54 k-points): 61 min on 16 vCPUs (AMD EPYC)"}]}, "notes_on_the_results": {"notes_on_several_methods": [{"methods": ["B3LYP", "HSE06", "HSE06+D3", "HSEsol", "PBE0", "r²SCAN0", "r²SCANh"], "note": "The field's k-mesh was a little too coarse. So the response is corrected by two thirds of the change that r²SCAN shows from that mesh to a converged one, since HSE06's electronic permittivity changed by about that share in our tests."}]}}